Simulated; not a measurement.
{"formula": "Na4TlCl5", "space_group": "Immm", "property": "spin–orbit splittings at the band edges", "method": {"name": "r²SCAN with spin–orbit coupling", "program": "dft", "known_error": "In our tests on 11 semiconductors with no atom heavier than tellurium, r²SCAN's split-off energies were typically 5% under the measured ones (in Carrier and Wei, arXiv:cond-mat/0403409), while its gaps are usually too narrow, and its spin splittings have had only one test against measurement (Sakano et al., arXiv:1205.3005)."}, "notes": ["The bands, and so the gap, were made self-consistent with spin–orbit coupling, with no atom moved.", "The crystal has an inversion, which with time reversal keeps every level twofold, so no band's spins are split.", "Coordinates of k are in the reciprocal axes of the conventional cell.", "The remaining notes are on the crystal's structure and ground state.", "Without spin–orbit coupling, the gap in r²SCAN+rVV10 of a halide of Tl or Pb is typically about 10% too narrow.", "With spin–orbit coupling a gap in r²SCAN+rVV10 is usually too narrow, so it needn't be nearer the real one than the gap without."], "values": {"r²SCAN_gap_without_the_coupling_eV": 3.35, "r²SCAN_gap_with_the_coupling_eV": 3.09, "valence_top_at": "near k = (0.29, 0.5, 0.13)", "conduction_bottom_at": "zone-boundary point k = (0.5, 0.5, 0)", "valence_spin_splitting_meV": 0, "valence_spin_splitting_coefficient_α_eV_Å": 0, "conduction_spin_splitting_meV": 0, "conduction_spin_splitting_coefficient_α_eV_Å": 0}, "structure": {"cell": {"a": 3.986, "b": 5.883, "c": 20.561}, "sites": [["Na", "4i", 0, 0, 0.2075], ["Na", "4i", 0, 0, 0.3962], ["Tl", "2a", 0, 0, 0], ["Cl", "2d", 0.5, 0, 0.5], ["Cl", "4j", 0.5, 0, 0.1168], ["Cl", "4j", 0.5, 0, 0.3022]], "relaxed_in": "r²SCAN+rVV10", "starting_structure": "a calculated one from the Alexandria database"}, "ground_state": {"method": "r²SCAN+rVV10", "program": "dft", "energy_above_hull_meV_per_atom": 43, "magnetic_order": "none"}, "notes_on_the_results": {"notes": ["Without the coupling, neither edge is a threefold level that lies clear of the other bands, so no split-off energy is given."]}, "run_times": {"this_property": ["r²SCAN single point, 2 runs (10 atoms): 6 s (40 k-points) and 10 s (160 k-points) on 4 vCPUs (Intel Xeon).", "r²SCAN single point with band energies, 2 runs (10 atoms, 40 k-points): 6 s (bands at 14 k-points) and 12 s (bands at 60 k-points) on 4 vCPUs (Intel Xeon).", "r²SCAN+SOC single point with band energies (10 atoms, 40 k-points, with a search for the band edges over many further k-points): 7 s on 16 vCPUs (AMD EPYC).", "Together these used 4.1 vCPU-minutes."]}}